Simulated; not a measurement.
{"formula": "K3Li2PbF9", "space_group": "P-3m1", "property": "band gap", "method": {"name": "HSE06, without phonons or spin–orbit coupling, but for the values that name the coupling", "program": "dft", "known_error": "In our tests on 150 semiconductors to which it gave 1 to 4 eV, HSE06 missed the measured gap by 0.3 eV on average, and was up to about 1 eV too narrow in ionic ones."}, "notes": ["The change that spin–orbit coupling makes to the gap is from HSE06 made self-consistent with it."], "structure": {"cell": {"a": 5.761, "c": 7.451}, "sites": [["K", "1a", 0, 0, 0], ["K", "2d", "1/3", "2/3", 0.2747], ["Li", "2d", "1/3", "2/3", 0.883], ["Pb", "1b", 0, 0, 0.5], ["F", "3e", 0.5, 0, 0], ["F", "6i", 0.1669, 0.8331, 0.6647]], "relaxed_in": "r²SCAN", "starting_structure": "a calculated one from the Alexandria database"}, "values": {"band_gap_eV": 3.89, "gap_type": "direct", "valence_top_at": "Γ", "conduction_bottom_at": "Γ", "least_direct_gap_eV": 3.89, "band_gap_with_spin_orbit_eV": 3.92, "least_direct_gap_with_spin_orbit_eV": 3.92}, "ground_state": {"method": "r²SCAN", "program": "dft", "energy_above_hull_meV_per_atom": 50, "band_gap_eV": 2.52, "band_gap_with_spin_orbit_eV": 2.54, "magnetic_order": "none"}, "notes_on_the_results": {"notes": ["The valence bands are as high at A, to within 0.01 eV."]}, "run_times": {"this_property": ["HSE06 single point with band energies (15 atoms, 48 k-points, bands at 4 k-points): 31 s on 16 vCPUs (Intel Xeon).", "HSE06 single point (15 atoms, 18 k-points): 11 s on 16 vCPUs (Intel Xeon).", "HSE06+SOC single point (15 atoms, 18 k-points): 53 s on 16 vCPUs (Intel Xeon).", "Together these used 25 vCPU-minutes."]}}